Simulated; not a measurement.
{"formula": "BaCu4Zn9", "space_group": "I4/mcm", "property": "Bader charges", "method": {"name": "r²SCAN, with Bader's analysis of the density", "program": "our DFT code", "known_error": "In our tests on over 100 crystals, our DFT code's and VASP's mean charges of an element differed by 0.01 e in the median, and by about 0.3 e at most, in perchlorates, where our DFT code's match a calculation with all the electrons."}, "notes": ["A Bader charge is not an oxidation state: in a salt it's usually smaller, and in an alloy it also counts how the atoms share the space.", "Our own script averages the atoms' charges, and gives any maximum of the density on a bond between two like atoms of a non-metal or metalloid to those atoms.", "Electrons between the atoms, as in an electride, count as an atom's unless the density has a maximum there."], "values": {"mean_charges_e": {"Ba": 1.25, "Cu": -0.29, "Zn": -0.01}, "mean_basin_volumes_Å3": {"Ba": 24.8, "Cu": 14.8, "Zn": 14.7}}, "structure": {"cell": {"a": 8.524, "c": 11.912}, "sites": [["Ba", "4a", 0, 0, 0.25], ["Cu", "16l", 0.1761, 0.6761, 0.1105], ["Zn", "4d", 0, 0.5, 0], ["Zn", "16k", 0.0661, 0.2029, 0], ["Zn", "16l", 0.1231, 0.6231, 0.3156]], "relaxed_in": "r²SCAN", "starting_structure": "a calculated one from the Alexandria database"}, "ground_state": {"method": "r²SCAN", "program": "our DFT code", "energy_above_hull_meV_per_atom": 0, "magnetic_order": "none"}, "run_times": {"this_property": ["Our DFT code, r²SCAN single point with Bader charges (28 atoms, 192 k-points): 59 s on 16 vCPUs (Intel Xeon)."]}}